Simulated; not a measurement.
{"formula": "Pb5I2F8", "space_group": "R3m", "property": "refractive index and optical absorption", "method": {"name": "r²SCAN with spin–orbit coupling, by independent particles, with the shift that would give HSE06's gap without the coupling, and without excitons, local fields or phonons", "program": "dft", "known_error": "In our tests it missed 15 measured gaps of compounds of Tl, Pb or Bi by 0.4 eV on average, mostly too low, and eight refractive indices were 4% too high."}, "notes": ["Each transition is smeared by 0.1 eV, which limits how well an onset is placed.", "In our tests on five halides of Tl or Pb, HSE06's gap with the coupling was 0.4 to 1.0 eV narrower than the measured one.", "The remaining notes are on the crystal's structure and ground state.", "Without spin–orbit coupling, the gap in r²SCAN+rVV10 of a halide of Tl or Pb is typically about 10% too narrow.", "With spin–orbit coupling a gap in r²SCAN+rVV10 is usually too narrow, so it needn't be nearer the real one than the gap without."], "caution": "The crystal's structure or ground state is in some doubt; see the notes after the results.", "values": {"refractive_index_at_long_wavelengths": 2.17, "electronic_permittivity": 4.73, "refractive_index_at_589_nm": 2.28, "refractive_index_at_589_nm_by_polarisation": {"across c": 2.24, "along c": 2.36}, "birefringence_at_long_wavelengths": 0.105, "birefringence_at_589_nm": 0.124, "abbe_number": 15, "onset_of_direct_absorption_at_1_per_μm_eV": 3.71, "onset_above_band_gap_eV": 0.72, "onset_of_direct_absorption_at_10_per_μm_eV": 3.93, "direct_absorption_at_589_nm_per_μm": 0, "efficiency_of_an_ideal_solar_cell_0.5_μm_thick_by_direct_absorption_percent": 0.5}, "structure": {"cell": {"a": 4.266, "c": 56.711}, "sites": [["Pb", "3a", 0, 0, 0], ["Pb", "3a", 0, 0, 0.0868], ["Pb", "3a", 0, 0, 0.2721], ["Pb", "3a", 0, 0, 0.4694], ["Pb", "3a", 0, 0, 0.5562], ["I", "3a", 0, 0, 0.7072], ["I", "3a", 0, 0, 0.8431], ["F", "3a", 0, 0, 0.1287], ["F", "3a", 0, 0, 0.2283], ["F", "3a", 0, 0, 0.3233], ["F", "3a", 0, 0, 0.4242], ["F", "3a", 0, 0, 0.5985], ["F", "3a", 0, 0, 0.7753], ["F", "3a", 0, 0, 0.9096], ["F", "3a", 0, 0, 0.9601]], "relaxed_in": "r²SCAN+rVV10", "starting_structure": "a calculated one from the Materials Project"}, "ground_state": {"method": "r²SCAN+rVV10", "program": "dft", "energy_above_hull_meV_per_atom": 48, "magnetic_order": "none"}, "notes_on_the_results": {"notes": ["Every transition is moved up by 0.56 eV, which without the coupling would make the least direct gap 4.27 eV, as in HSE06. The coupling narrows r²SCAN's least direct gap by 0.70 eV, to 3.02 eV, which the shift makes 3.57 eV. It narrows r²SCAN's band gap by 0.74 eV, and the same change turns the 3.73 eV in HSE06 into 2.99 eV.", "The polarisations' onsets lie close together: their spread, from where one reaches 1 per μm to where all do, is 0.03 eV.", "Up to 11 eV, the mean ε₂, smoothed, has peaks of 6.1 at 4.6 eV and 5.8 at 6.4 eV.", "Sunlight (AM1.5G) offers 1.9 mA/cm² above the band gap of 2.99 eV, of which a film 500 nm thick on a mirror, with no reflection at its front, absorbs 0.2 by direct transitions. With only the radiative loss of a perfect absorber with that gap, a film's efficiency would be 0.5%. With so indirect a gap a real film also absorbs with a phonon's help, as silicon does, and could be far more efficient.", "Without the coupling, by the same functional and shift, absorption would reach 1 per μm at 4.43 eV, which is 0.70 eV above its band gap of 3.73 eV; the index at 589 nm would be 2.20; the Abbe number would be 20.0; a film's efficiency would be 0.0%.", "The remaining notes are on the crystal's structure and ground state.", "The crystal's strongest bonds, judged by their lengths, formed layers before its relaxation, and now form a three-dimensional network."]}, "run_times": {"this_property": ["r²SCAN single point, 2 runs (15 atoms): 13 s (49 k-points) and 20 s (169 k-points) on 4 vCPUs (AMD EPYC).", "r²SCAN single point with band energies, 2 runs (15 atoms, 49 k-points): 18 s (bands at 19 k-points) and 26 s (bands at 29 k-points) on 4 vCPUs (AMD EPYC).", "HSE06 single point with band energies (15 atoms, 25 k-points, bands at 5 k-points): 36 s on 16 vCPUs (AMD EPYC).", "r²SCAN+SOC single point with band energies (15 atoms, 49 k-points, with a search for the band edges over many further k-points): 20 min on 16 vCPUs (AMD EPYC).", "r²SCAN+SOC single point with independent-particle optics (15 atoms, 49 k-points, 3,136-point k-mesh for the optics, 116 empty bands): 28 min on 32 vCPUs (AMD EPYC).", "r²SCAN single point with independent-particle optics (15 atoms, 49 k-points, 3,136-point k-mesh for the optics, 58 empty bands): 4.7 min on 16 vCPUs (AMD EPYC).", "r²SCAN single point with independent-particle optics (15 atoms, 64 k-points, 58 empty bands): 6.9 min on 4 vCPUs (AMD EPYC).", "Together these used 23 vCPU-hours."]}}